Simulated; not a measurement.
{"formula": "Bi2Fe2Al2O9", "space_group": "Pbam", "property": "magnetic ground state among collinear orders", "method": {"name": "r²SCAN+U (U = 2.5 eV on Fe)", "program": "dft", "known_error": "On oxides and halides with a U in our tests, it told rightly whether a magnet has a net moment or is an antiferromagnet in 158 of 184, missed measured ordered moments by 0.3 μB on average, and gave an order to 10 of 11 that really have none. Its competing phases and elements may have used any of our builds. Put on one zero, their energies agreed within 0.13 meV per atom in nine of ten, but about one magnetic run in fifty ended in another state."}, "notes": ["The moments are spins alone, and a site's is that within a sphere whose radius is about 0.4 of its atom's shortest bond.", "A label such as O3 counts that element's sites, in the structure's order.", "The values with spin–orbit coupling rest on a further run, with no atom moved and the spins started along c. All the others leave it out.", "In our tests on oxides, the gap in r²SCAN with a U missed measured ones by 0.5 eV on average, and was about as often too wide as too narrow.", "With spin–orbit coupling a gap in r²SCAN+U is usually too narrow, so it needn't be nearer the real one than the gap without."], "caution": "Some of these results are doubtful; see the notes after them.", "values": {"magnetic_order": "antiferromagnetic", "kind_of_order_is_decided_in_this_method": true, "net_moment_μB_per_formula_unit": 0.0, "site_moments_μB": {"Fe": [3.73, -3.73], "O3": [0.14, -0.14], "O4": [0.11, -0.11]}, "with_spin_orbit": {"sizes_of_spin_moments_μB": {"Fe": 3.73}}, "without_it_on_the_same_k_points": {"sizes_of_spin_moments_μB": {"Fe": 3.73}}, "list_of_orders": [{"order": "the ground state's order (spins opposed in all of the Fe–Fe pairs at 3.70 Å, all at 4.19 Å and all at 5.81 Å)", "energy_meV_per_magnetic_atom": -114}, {"order": "spins opposed in all of the Fe–Fe pairs at 3.70 Å, none at 4.19 Å and all at 5.81 Å", "energy_meV_per_magnetic_atom": -113}, {"order": "spins opposed in all of the Fe–Fe pairs at 3.70 Å, all at 4.19 Å and none at 5.81 Å", "energy_meV_per_magnetic_atom": -112}, {"order": "spins opposed in all of the Fe–Fe pairs at 3.70 Å, none at 4.19 Å and none at 5.81 Å", "energy_meV_per_magnetic_atom": -111}, {"order": "parallel spins", "energy_meV_per_magnetic_atom": 0}]}, "structure": {"cell": {"a": 7.912, "b": 8.279, "c": 5.814}, "sites": [["Bi", "4g", 0.1703, 0.335, 0], ["Fe", "4h", 0.1521, 0.6663, 0.5], ["Al", "4e", 0, 0, 0.2565], ["O", "2d", 0, 0.5, 0.5], ["O", "4g", 0.1397, 0.0748, 0], ["O", "4h", 0.1255, 0.0908, 0.5], ["O", "8i", 0.1318, 0.8054, 0.2416]], "relaxed_in": "r²SCAN+U (U = 2.5 eV on Fe)", "starting_structure": "a calculated one from the Alexandria database"}, "ground_state": {"method": "r²SCAN+U", "program": "dft", "energy_above_hull_meV_per_atom": 17}, "notes_on_the_results": {"notes": ["By their coarse meshes of k-points, the list's energies can be several meV off.", "Spins are opposed in all of the Fe–Fe pairs at 3.66 Å and in all at 4.19 Å. The pairs that O bridges at over 140° are Fe–O–Fe at 3.66 Å (180°), all opposed.", "This is the lowest state found from 14 collinear starts. The list's distances and energies, per Fe, are from rougher runs with fewer k-points, on the structure relaxed from parallel spins. With the two compared states relaxed and with the full k-points, this state lies 119 meV per Fe below parallel spins. The list leaves out further states, from −108 up.", "The ground state's band edges weren't searched for again with spin–orbit coupling, so its gap with that may be too wide."]}}